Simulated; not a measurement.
{"material": "amorphous SiO₂/largely crystalline HfO₂ with an oxide layer of 50% Mg and 50% Ti", "family": "dipole layers between amorphous silica and largely crystalline hafnia", "design": {"dopant": "Mg", "codopant": "Ti", "share": 50}, "added_cations_1e14_per_cm2": {"Mg": 3.63, "Ti": 3.63}, "method": "Learned potentials made this structure. NEP89 quenched the two films, and PET-MAD relaxed them, and then, with every mass set to 25 u, melted the middle of the stack at 5000 K, held it at 3200 K for 4.5 ps, cooled it to 1400 K in 9 ps and then to 100 K, and relaxed it. r²SCAN at 500 eV (PAW, Γ point, dipole correction) then relaxed it for up to 12 steps, towards 0.12 eV/Å. Atoms tagged 0 stayed where the potentials put them, and those tagged 2 moved as one body. The undoped stacks' and crystalline oxides' values were calculated beforehand in the DFT code, with the same PAW files. A threshold shift is the vacuum step of a blank, which is the same stack with a layer of HfO₂, less this stack's.", "check_against_measurements": "This method missed its check: for six elements, differences between mean shifts were 0.32 V off, where 0.25 was allowed and predicting no change gives 0.44. That supports a large change's direction, and not its size. The other quantities are unchecked. Measured with Ti alone, in other stacks: about +0.25 V for 1 nm of its oxide (Maeng et al., Applied Physics Letters 96, 082905, 2010).", "limits": "There is no silicon channel, gate metal or fixed charge, and the layer was put at the interface by hand. The potentials have no explicit long-range electrostatics. PET-MAD's energies favour large dipoles more than r²SCAN's do, so it probably exaggerates differences between layers. The slab's free faces can set its gap. The melt's height is fixed by an assumed volume for each oxide, which the added thickness mostly repeats.", "note": "This is one small glass. Its step scatters from glass to glass by 0.6 to 1.2 V, depending on the layer, so only the mean of many is a prediction. A state's shares are as the DFT code divides it among the atoms, and another division would give other shares.", "zero_of_the_shifts": "The blank only adds HfO₂ to HfO₂, which should shift nothing, yet its vacuum step lies 0.26 ± 0.05 V from that of the stack with no layer, for an unknown cause. So the zero of these shifts is unsure by about that much, and those from the blank were mostly more negative than the measured ones. This layer's mean shift is negative from the blank and positive from the stack with no layer, so the calculation doesn't show which way it moves a threshold.", "threshold_shift_of_all_cells_V": {"mean": -0.203, "standard_error": 0.084, "cells": 128, "mean_from_the_stack_with_no_layer": 0.062}, "r2SCAN": {"vacuum_step_hafnia_less_silica_eV": -1.574, "slab_gap_eV": 2.844, "highest_filled_state_shares": {"O": 0.94, "Si": 0.04, "Hf": 0.0, "Ti": 0.0, "Mg": 0.01}, "lowest_empty_state_shares": {"O": 0.21, "Si": 0.02, "Hf": 0.01, "Ti": 0.76, "Mg": 0.0}, "threshold_shift_V": 0.205, "largest_force_left_eV_per_angstrom": 0.12, "dopants": {"Mg": {"effective_coordination_number": 4.38, "oxygen_bond_angstrom": 2.004, "share_of_its_oxygens_on_Si": 0.62, "share_of_its_oxygens_on_Hf": 0.62}, "Ti": {"effective_coordination_number": 4.01, "oxygen_bond_angstrom": 1.848, "share_of_its_oxygens_on_Si": 0.62, "share_of_its_oxygens_on_Hf": 0.38}}, "Si_O_Si_bridges": 34, "oxygens_on_one_Si": 28, "O_O_bonds": 0}, "structure_from_the_learned_potentials": {"cell_angstrom": [10.5, 10.5, 28.0], "elements": "O O Si O O O O Si Si O O Si O O O Si O O Si Si Si O O Si O O O Si O O Si Si O O O O O Si Si O O O Si Si O O Si O O Si O O O O O O O O O Si O Si Si O O O O Si Si O O Si Hf O O O Hf Hf O O O Hf O Hf O Hf Hf O O Hf Hf O O O O Hf O O O O Hf Hf O Hf Hf O O O O O O O O O Hf Hf Hf Hf O O O O O Hf O O Hf O O O O Hf O O O Hf Hf O O O Hf O O O Ti Mg O Mg Ti O O O Mg O O O Mg O O Ti O O O Ti", "tags": "10001011101011000110110111110011001110110101000100010101111001010000100011221212111121222222212221121212211211221112122212211111111212221122122111111111111111111111", "positions_angstrom": [[9.133, 9.46, 15.217], [0.514, 7.755, 7.811], [7.578, 5.099, 5.85], [5.448, 2.96, 7.204], [8.734, 8.938, 12.632], [6.96, 9.418, 5.633], [1.285, 8.959, 13.673], [5.676, 4.722, 17.707], [3.282, 0.157, 9.319], [1.35, 4.02, 5.265], [2.109, 5.041, 16.616], [0.034, 3.964, 6.25], [2.481, 0.605, 10.671], [3.109, 8.161, 11.544], [3.249, 5.728, 5.496], [6.077, 6.374, 8.104], [7.47, 6.648, 5.276], [9.891, 6.329, 9.623], [2.296, 1.939, 11.564], [3.808, 7.034, 6.26], [7.469, 2.288, 11.393], [8.945, 2.451, 12.037], [5.039, 7.69, 5.431], [6.888, 8.95, 18.168], [0.372, 7.194, 12.076], [4.409, 3.663, 17.722], [7.494, 1.191, 10.248], [5.751, 4.593, 10.416], [6.71, 7.757, 7.537], [0.316, 5.029, 7.441], [7.95, 0.198, 9.059], [4.359, 9.166, 11.422], [4.504, 6.445, 7.634], [2.979, 3.756, 7.337], [6.468, 1.889, 12.604], [4.504, 9.724, 9.906], [6.723, 7.103, 14.245], [4.164, 3.02, 8.161], [9.778, 0.31, 15.762], [1.788, 3.011, 10.42], [4.05, 3.232, 5.013], [1.879, 5.85, 9.324], [5.555, 2.891, 5.598], [9.836, 6.182, 11.246], [9.461, 0.794, 8.444], [3.743, 1.508, 8.569], [9.966, 0.881, 6.914], [8.049, 9.228, 9.617], [0.534, 10.145, 6.602], [2.902, 4.169, 5.746], [2.411, 9.718, 8.341], [6.111, 6.03, 9.696], [6.595, 4.036, 5.086], [7.057, 3.687, 10.645], [0.008, 2.388, 6.638], [6.892, 10.032, 16.969], [8.34, 6.376, 11.764], [4.073, 7.47, 14.001], [4.002, 4.347, 14.322], [0.559, 6.25, 8.452], [9.084, 4.483, 5.684], [5.568, 8.034, 13.646], [1.488, 8.949, 7.255], [4.596, 3.868, 9.505], [8.576, 0.774, 6.104], [6.12, 1.372, 5.422], [6.996, 5.216, 7.385], [7.029, 0.372, 6.359], [3.907, 4.252, 12.716], [2.605, 8.134, 6.37], [6.599, 0.377, 7.983], [6.583, 7.89, 5.912], [1.728, 8.959, 17.462], [7.064, 3.794, 17.712], [6.458, 5.606, 22.979], [1.539, 0.358, 21.173], [2.385, 3.675, 18.272], [2.65, 9.105, 21.455], [5.952, 9.454, 14.402], [9.316, 3.856, 20.974], [5.598, 5.819, 18.887], [6.968, 1.589, 17.321], [9.563, 6.821, 14.603], [1.705, 1.664, 14.981], [4.016, 2.108, 22.943], [4.072, 7.106, 18.91], [0.064, 0.354, 22.56], [4.069, 0.358, 20.979], [9.264, 2.107, 22.934], [2.653, 2.107, 21.464], [7.9, 5.605, 21.451], [9.263, 5.61, 22.93], [6.459, 9.101, 22.98], [2.793, 8.952, 19.303], [1.207, 2.106, 22.987], [5.314, 0.352, 22.564], [4.066, 3.855, 20.98], [8.243, 2.011, 19.231], [2.34, 2.509, 16.621], [6.785, 3.853, 21.172], [9.367, 7.562, 18.679], [5.313, 7.353, 22.557], [9.082, 0.968, 17.097], [5.314, 3.854, 22.565], [7.902, 2.105, 21.457], [0.307, 7.35, 17.369], [2.749, 5.556, 19.281], [1.536, 3.856, 21.174], [8.588, 5.761, 19.293], [3.152, 10.329, 17.152], [9.314, 7.354, 20.968], [6.786, 0.354, 21.17], [0.85, 0.016, 16.113], [3.632, 2.73, 12.164], [9.02, 3.937, 18.674], [0.061, 3.855, 22.563], [5.363, 0.839, 13.852], [2.65, 5.607, 21.457], [1.206, 5.608, 22.981], [9.318, 0.359, 20.972], [7.713, 7.714, 17.417], [4.064, 7.353, 20.973], [6.459, 2.102, 22.983], [3.962, 0.3, 18.848], [5.398, 8.79, 18.751], [3.229, 7.502, 17.069], [9.974, 0.9, 19.032], [5.634, 1.237, 18.608], [2.83, 1.935, 19.322], [5.703, 8.275, 11.973], [5.208, 4.854, 11.936], [0.061, 7.355, 22.555], [0.15, 9.535, 18.693], [1.533, 7.356, 21.163], [4.016, 9.103, 22.93], [7.9, 9.104, 21.449], [3.513, 6.077, 15.572], [0.31, 2.703, 18.803], [6.784, 7.355, 21.162], [1.208, 9.102, 22.98], [0.301, 5.281, 15.468], [9.265, 9.106, 22.925], [4.014, 5.608, 22.935], [1.793, 6.416, 14.471], [1.663, 4.739, 10.747], [7.436, 8.539, 15.547], [9.13, 4.291, 14.188], [8.069, 5.865, 13.665], [10.011, 2.969, 13.386], [0.008, 4.71, 11.589], [5.332, 5.542, 16.342], [4.313, 10.353, 12.489], [4.24, 2.909, 15.837], [8.041, 9.197, 19.32], [1.019, 3.587, 14.529], [9.934, 1.493, 14.66], [7.644, 8.221, 11.154], [9.847, 4.569, 17.052], [2.712, 5.242, 12.147], [9.947, 8.391, 13.684], [5.997, 1.898, 15.628], [1.262, 1.765, 12.79], [3.61, 1.464, 14.567], [2.098, 7.553, 12.957]]}, "structure_after_r2SCAN": {"cell_angstrom": [10.5, 10.5, 28.0], "elements": "O O Si O O O O Si Si O O Si O O O Si O O Si Si Si O O Si O O O Si O O Si Si O O O O O Si Si O O O Si Si O O Si O O Si O O O O O O O O O Si O Si Si O O O O Si Si O O Si Hf O O O Hf Hf O O O Hf O Hf O Hf Hf O O Hf Hf O O O O Hf O O O O Hf Hf O Hf Hf O O O O O O O O O Hf Hf Hf Hf O O O O O Hf O O Hf O O O O Hf O O O Hf Hf O O O Hf O O O Ti Mg O Mg Ti O O O Mg O O O Mg O O Ti O O O Ti", "tags": "10001011101011000110110111110011001110110101000100010101111001010000100011221212111121222222212221121212211211221112122212211111111212221122122111111111111111111111", "positions_angstrom": [[9.148, 9.662, 15.039], [0.514, 7.755, 7.811], [7.578, 5.099, 5.85], [5.448, 2.96, 7.204], [8.665, 9.024, 12.503], [6.96, 9.418, 5.633], [1.26, 9.15, 13.515], [5.696, 4.952, 17.551], [3.275, 0.168, 9.298], [1.35, 4.02, 5.265], [2.11, 5.258, 16.479], [0.034, 3.964, 6.25], [2.472, 0.641, 10.641], [3.114, 8.218, 11.404], [3.249, 5.728, 5.496], [6.077, 6.374, 8.104], [7.47, 6.648, 5.276], [9.92, 6.262, 9.63], [2.336, 2.013, 11.482], [3.808, 7.034, 6.26], [7.504, 2.294, 11.305], [8.964, 2.562, 11.942], [5.039, 7.69, 5.431], [6.926, 9.189, 17.997], [0.36, 7.293, 11.997], [4.423, 3.902, 17.557], [7.547, 1.089, 10.281], [5.793, 4.58, 10.359], [6.71, 7.757, 7.537], [0.316, 5.029, 7.441], [7.969, 0.159, 9.03], [4.374, 9.218, 11.343], [4.504, 6.445, 7.634], [2.979, 3.756, 7.337], [6.485, 1.966, 12.513], [4.538, 9.779, 9.839], [6.708, 7.251, 14.172], [4.164, 3.02, 8.161], [9.795, 0.507, 15.591], [1.851, 3.082, 10.322], [4.05, 3.232, 5.013], [1.924, 5.917, 9.272], [5.555, 2.891, 5.598], [9.844, 6.209, 11.253], [9.461, 0.794, 8.444], [3.743, 1.508, 8.569], [9.966, 0.881, 6.914], [8.095, 9.164, 9.505], [0.534, 10.145, 6.602], [2.902, 4.169, 5.746], [2.411, 9.718, 8.341], [6.136, 6.044, 9.691], [6.595, 4.036, 5.086], [7.078, 3.633, 10.464], [0.008, 2.388, 6.638], [6.92, 10.257, 16.794], [8.34, 6.396, 11.728], [4.061, 7.662, 13.9], [4.031, 4.463, 14.235], [0.559, 6.25, 8.452], [9.084, 4.483, 5.684], [5.572, 8.188, 13.564], [1.488, 8.949, 7.255], [4.589, 3.897, 9.484], [8.576, 0.774, 6.104], [6.12, 1.372, 5.422], [6.996, 5.216, 7.385], [7.029, 0.372, 6.359], [3.977, 4.293, 12.634], [2.605, 8.134, 6.37], [6.599, 0.377, 7.983], [6.583, 7.89, 5.912], [1.766, 9.173, 17.302], [7.08, 4.022, 17.534], [6.494, 5.856, 22.797], [1.575, 0.608, 20.991], [2.395, 3.907, 18.12], [2.686, 9.355, 21.273], [5.972, 9.606, 14.298], [9.352, 4.106, 20.792], [5.633, 6.038, 18.745], [7.0, 1.81, 17.139], [9.532, 6.998, 14.494], [1.712, 1.863, 14.875], [4.052, 2.358, 22.761], [4.122, 7.34, 18.733], [0.1, 0.605, 22.378], [4.105, 0.609, 20.797], [9.301, 2.358, 22.752], [2.689, 2.358, 21.282], [7.936, 5.855, 21.269], [9.299, 5.861, 22.748], [6.496, 9.351, 22.798], [2.824, 9.188, 19.129], [1.243, 2.356, 22.805], [5.351, 0.602, 22.382], [4.103, 4.105, 20.798], [8.262, 2.234, 19.053], [2.351, 2.722, 16.497], [6.822, 4.103, 20.99], [9.405, 7.801, 18.503], [5.35, 7.603, 22.375], [9.1, 1.158, 16.928], [5.35, 4.104, 22.383], [7.938, 2.355, 21.275], [0.326, 7.573, 17.183], [2.778, 5.813, 19.112], [1.573, 4.106, 20.992], [8.632, 5.998, 19.112], [3.185, 10.549, 16.976], [9.35, 7.605, 20.786], [6.822, 0.604, 20.988], [0.856, 0.201, 15.972], [3.7, 2.766, 12.082], [9.026, 4.162, 18.52], [0.098, 4.106, 22.381], [5.335, 0.963, 13.744], [2.686, 5.858, 21.275], [1.242, 5.858, 22.799], [9.354, 0.61, 20.79], [7.738, 7.939, 17.264], [4.1, 7.603, 20.791], [6.495, 2.352, 22.801], [3.995, 0.534, 18.668], [5.438, 9.03, 18.585], [3.255, 7.709, 16.903], [9.989, 1.109, 18.851], [5.653, 1.484, 18.413], [2.864, 2.164, 19.146], [5.713, 8.344, 11.891], [5.324, 4.839, 11.901], [0.097, 7.605, 22.373], [0.184, 9.741, 18.541], [1.569, 7.606, 20.981], [4.052, 9.354, 22.748], [7.936, 9.354, 21.267], [3.522, 6.256, 15.433], [0.324, 2.908, 18.648], [6.82, 7.605, 20.98], [1.244, 9.352, 22.798], [0.308, 5.463, 15.324], [9.302, 9.356, 22.743], [4.051, 5.858, 22.753], [1.799, 6.572, 14.309], [1.695, 4.802, 10.683], [7.471, 8.728, 15.397], [9.144, 4.457, 14.087], [8.014, 5.982, 13.631], [10.054, 3.19, 13.228], [0.072, 4.768, 11.649], [5.348, 5.799, 16.206], [4.305, 10.395, 12.42], [4.257, 3.043, 15.724], [8.081, 9.465, 19.136], [1.042, 3.786, 14.393], [9.955, 1.701, 14.516], [7.621, 8.213, 11.051], [9.878, 4.754, 16.907], [2.81, 5.276, 12.017], [9.916, 8.532, 13.531], [6.015, 2.084, 15.461], [1.294, 1.927, 12.698], [3.601, 1.598, 14.465], [2.084, 7.742, 12.848]]}, "run_times": ["melt and quench of 2 cells with the learned potential PET-MAD, 64 runs (164 atoms): 3,174 to 5,339 s each on 4 vCPUs (AMD EPYC, Intel Xeon).", "r²SCAN relaxation, 128 runs (164 atoms): 105 to 850 s each on 16 vCPUs (AMD EPYC, Intel Xeon).", "HSE06 single point, 4 runs (164 atoms): 424 to 1,184 s each on 16 vCPUs (AMD EPYC, Intel Xeon)."]}